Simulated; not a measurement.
{"formula": "Ca2AgGaN", "space_group": "P2_1/m", "property": "plasma frequency and Fermi velocity", "method": {"name": "r²SCAN", "program": "The DFT code and BoltzTraP2 26.3.1", "known_error": "In our tests on 28 metals, its plasma frequencies missed the measured ones by 13% in the median and were mostly too high, most of all in the magnets Fe and FeSn, at 1.7 and 2.6 times the measured."}, "notes": ["BoltzTraP2 interpolated the bands from 2100 irreducible k-points. The sums over the Fermi surface are at 300 K, without spin–orbit coupling. The plasma frequency is Drude's, unscreened. All electrons are taken to have one mean free path λ, which isn't calculated. Correlations that make electrons heavier are left out."], "structure": {"cell": {"a": 7.394, "b": 3.621, "c": 8.139, "beta": 115.34}, "sites": [["Ca", "2e", 0.1807, 0.25, 0.1615], ["Ca", "2e", 0.7344, 0.25, 0.1723], ["Ag", "2e", 0.4265, 0.25, 0.5999], ["Ga", "2e", 0.9169, 0.25, 0.5724], ["N", "2e", 0.0469, 0.25, 0.8357]], "relaxed_in": "r²SCAN", "starting_structure": "a calculated one from the Alexandria database"}, "values": {"plasma_frequency_eV": 3.3, "rms_fermi_velocity_1e5_m_per_s": 5.34, "resistivity_times_mean_free_path_1e-16_ohm_m2": 26.2, "lowest_plasma_frequency_eV": 2.19, "highest_plasma_frequency_eV": 4.41, "resistivity_times_mean_free_path_along_best_axis_1e-16_ohm_m2": 17.5, "resistivity_times_mean_free_path_along_worst_axis_1e-16_ohm_m2": 49.8}, "ground_state": {"method": "r²SCAN", "program": "dft", "energy_above_hull_meV_per_atom": 73, "magnetic_order": "none"}, "notes_on_the_results": {"notes": ["The plasma frequency is 4.41 eV along b, 2.88 at 11° from c and 2.19 at 11° from the normal to the bc plane, with a root mean square of 3.30. On their own k-mesh, these sums have 0.29 states per eV and atom at the Fermi level.", "The resistivity times λ is 17.5 × 10⁻¹⁶ Ω m² along b, 27.0 at 5° from c and 49.8 at 5° from the normal to the bc plane, with a harmonic mean of 26.2."]}, "run_times": {"this_property": ["r²SCAN single point with band energies, 8 runs (10 atoms, 240 k-points): from 11 s (bands at 121 k-points) to 28 s (bands at 1,050 k-points) on 16 vCPUs (AMD EPYC), summing to 2.3 min.", "BoltzTraP2, band interpolation and Boltzmann transport, 4 runs (10 atoms): from 5 s (3 bands, 121 irreducible k-points) to 21 s (4 bands, 2,100 irreducible k-points) on 4 vCPUs (AMD EPYC), summing to 36 s.", "Together these used 40 vCPU-minutes."]}}